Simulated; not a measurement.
{"formula": "Na5CoO2S", "space_group": "P4/mmm", "property": "surface energy and band edges", "of": {"face": "(2 0 1)", "terminations": ["NaO (out of Na2O), with Co at 0.51 Å beneath it as cut", "Na (out of Na2O), with NaS at 0.54 Å, Na2O at 1.11 Å and Co at 1.64 Å beneath it as cut"]}, "method": {"name": "r²SCAN on a slab, with HSE06 for the band edges that are marked so", "program": "dft"}, "notes": ["The cut shares one plane's atoms unevenly between the two sides, and a face that ends in a whole plane can have very different values.", "The cut breaks 10.6 Na–S (3.02 to 3.22 Å) and 6.6 Na–O (2.24 to 2.29 Å) bonds per nm², for the two new faces together.", "The slab's two sides differ, so its energy and stress are their means, and any pair of numbers is in the order of the terminations.", "The slab is bare and stoichiometric. A learned potential (PET-OMat) chose its cut and starting positions, from which r²SCAN relaxed it, with its middle held.", "The remaining notes are on the crystal's structure and ground state.", "r²SCAN can choose the wrong magnetic order, or give one to a crystal that really has none.", "r²SCAN puts the magnetic metals Cr, Fe and Co too low in energy beside many of their compounds, so this crystal's energy above the hull may be too high."], "caution": "Some of these results are doubtful; see the notes after them.", "values": {"mean_surface_energy_J_per_m2": null, "ionisation_energy_eV": null, "electron_affinity_eV": null}, "structure": {"cell": {"a": 4.558, "c": 7.973}, "sites": [["Na", "1a", 0, 0, 0], ["Na", "4i", 0, 0.5, 0.2479], ["Co", "1b", 0, 0, 0.5], ["O", "2g", 0, 0, 0.2815], ["S", "1c", 0.5, 0.5, 0]], "relaxed_in": "r²SCAN", "starting_structure": "a measured one from the Crystallography Open Database", "slab": {"atoms": 144, "thickness_A": 17.5, "surface_cell": {"a": 9.12, "b": 17.2, "gamma": 105.4}}}, "ground_state": {"method": "r²SCAN", "program": "dft", "energy_above_hull_meV_per_atom": 6, "magnetic_order": "antiferromagnetic"}, "notes_on_the_results": {"notes": ["Those differ slightly, which adds to the error of any difference between the runs, and can by itself fail a check.", "The slab, or the cell that it's set against, may not have kept the crystal's state of spins and orbitals, since the slab has under a quarter of that cell's gap. So its figures are unreliable, and none is given as a value.", "The remaining notes are on the crystal's structure and ground state.", "Without a U, the gap in r²SCAN of a compound with moments on an open d shell can be several times too narrow."], "on_the_method": {"known_error": "None applies, since it gives no value."}}, "run_times": {"this_property": ["The learned potential PET-OMat, first guess at the structure, which DFT may not use (18 atoms): 10 s on 4 vCPUs (AMD EPYC).", "The learned potential PET-OMat, screening and relaxations of candidate slabs, 4 runs: from 79 s (at most 96 atoms, 1 face) to 4.1 min (at most 96 atoms, 10 faces) on 16 vCPUs, summing to 10 min.", "r²SCAN single point, 18 runs (spin-polarised): from 14 s (18 atoms, 128 k-points) to 25 min (144 atoms, 9 k-points, cell with vacuum) on 16 vCPUs, summing to 1.8 h.", "r²SCAN single point, 2 runs (18 atoms, spin-polarised): 41 s (54 k-points) and 2.4 min (63 k-points) on 4 vCPUs (Intel Xeon).", "r²SCAN single point, 4 runs (spin-polarised, cell with vacuum): from 13 min (90 atoms, 24 k-points) to 2.6 h (144 atoms, 24 k-points) on 32 vCPUs, summing to 3.8 h.", "r²SCAN relaxation in a fixed cell, 5 runs (spin-polarised, cell with vacuum): from 35 s (54 atoms, 4 k-points, 4 steps) to 11 min (90 atoms, 2 k-points, 6 steps) on 16 vCPUs, summing to 18 min.", "r²SCAN relaxation in a fixed cell (144 atoms, 12 k-points, spin-polarised, cell with vacuum, 7 steps): 90 min on 32 vCPUs (Intel Xeon).", "r²SCAN single point with band energies, 2 runs (90 atoms, 16 k-points, spin-polarised, cell with vacuum): 2.4 min (bands at 10 k-points) and 8.9 min (bands at 12 k-points) on 16 vCPUs (Intel Xeon).", "r²SCAN single point with band energies (18 atoms, 32 k-points, bands at 1 k-point, spin-polarised): 15 s on 4 vCPUs (Intel Xeon).", "HSE06 single point, 3 runs (spin-polarised): from 27 s (18 atoms, 32 k-points) to 5.2 min (54 atoms, 4 k-points, cell with vacuum) on 16 vCPUs (Intel Xeon), summing to 9.6 min.", "HSE06 single point (90 atoms, 6 k-points, spin-polarised, cell with vacuum): 31 min on 32 vCPUs (Intel Xeon).", "r²SCAN relaxation in a fixed cell, with its SCF unconverged (90 atoms, 12 k-points, spin-polarised, cell with vacuum): 3.5 h on 16 vCPUs (Intel Xeon).", "r²SCAN relaxation in a fixed cell (90 atoms, 12 k-points, spin-polarised, cell with vacuum, 4 steps): 2.6 h on 32 vCPUs (Intel Xeon).", "Together these used 369 vCPU-hours.", "These runs were for 5 cuts of its faces together."]}}